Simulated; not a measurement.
{"formula": "RhPtIn4", "space_group": "P4/mmm", "property": "surface energy and work function", "of": {"face": "(1 0 1)", "termination": "2 In, with RhPt at 0.92 Å beneath it as cut"}, "method": {"name": "r²SCAN on a slab", "program": "dft", "known_error": "In our r²SCAN tests, work functions were 0.2 eV too low on average and up to 0.7 (37 faces of 16 crystals), and five elements' mean surface energies within 21% of measurement; compounds' are untested."}, "notes": ["The surface stress is rough: in our test on one face of a metal, it went from 0.8 to 1.9 N/m with the mesh and the thickness.", "The cut breaks 17.1 In–In (3.14 to 3.27 Å), 5.7 Pt–In (2.77 Å) and 5.7 Rh–In (2.74 Å) bonds per nm², for the two new faces together.", "The slab is bare and stoichiometric. A learned potential (PET-OMat) chose its cut and starting positions, from which r²SCAN relaxed it. A reconstruction may have been missed, and no other thickness was tried.", "The values leave out spin–orbit coupling."], "values": {"surface_energy_J_per_m2": 0.89, "work_function_eV": 4.1, "tensile_surface_stress_averaged_over_directions_N_per_m": 0.4, "outer_atoms_move_out_from_slab_middle_A": {"In": -0.09}}, "structure": {"cell": {"a": 4.483, "c": 6.41}, "sites": [["Rh", "1a", 0, 0, 0], ["Pt", "1d", 0.5, 0.5, 0.5], ["In", "4i", 0, 0.5, 0.2449]], "relaxed_in": "r²SCAN", "starting_structure": "a calculated one from the Alexandria database", "slab": {"atoms": 24, "thickness_A": 14.7, "surface_cell": {"a": 4.48, "b": 7.82, "gamma": 90.0}}}, "ground_state": {"method": "r²SCAN", "program": "dft", "energy_above_hull_meV_per_atom": 22, "magnetic_order": "none"}, "run_times": {"this_property": ["The learned potential PET-OMat, first guess at the structure, which DFT may not use (6 atoms): 9 s on 4 vCPUs (AMD EPYC).", "The learned potential PET-OMat, screening and relaxations of candidate slabs, 3 runs (at most 112 atoms): from 27 s (1 face) to 3.6 min (13 faces) on 16 vCPUs (AMD EPYC), summing to 5.1 min.", "r²SCAN relaxation in a fixed cell, 5 runs (cell with vacuum): from 17 s (12 atoms, 81 k-points, 4 steps) to 49 s (24 atoms, 45 k-points, 4 steps) on 16 vCPUs, summing to 2.8 min.", "r²SCAN single point, 6 runs: from 20 s (12 atoms, 891 k-points) to 90 s (36 atoms, 65 k-points, cell with vacuum) on 16 vCPUs (Intel Xeon), summing to 4.6 min.", "r²SCAN single point, 4 runs: from 23 s (6 atoms, 1,859 k-points) to 50 s (6 atoms, 1,638 k-points) on 4 vCPUs (AMD EPYC), summing to 2.4 min.", "Together these used 3.5 vCPU-hours.", "These runs were for 5 cuts of its faces together."]}}